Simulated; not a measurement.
{"formula": "Y4RuRh", "space_group": "C2/c", "property": "Bader charges", "method": {"name": "r²SCAN, with Bader's analysis of the density", "program": "our DFT code", "known_error": "In our tests on over 100 crystals, our DFT code's and VASP's mean charges of an element differed by 0.01 e in the median, and by about 0.3 e at most, in perchlorates, where our DFT code's match a calculation with all the electrons."}, "notes": ["Sites are numbered by element in the order of the structure's list, and are given only where an element's atoms differ by 0.05 e or more.", "A Bader charge is not an oxidation state: in a salt it's usually smaller, and in an alloy it also counts how the atoms share the space.", "Our own script averages the atoms' charges, and gives any maximum of the density on a bond between two like atoms of a non-metal or metalloid to those atoms.", "Electrons between the atoms, as in an electride, count as an atom's unless the density has a maximum there."], "values": {"mean_charges_e": {"Y": 1.29, "Ru": -2.38, "Rh": -2.77}, "charges_of_unlike_sites_e": {"Y1": 1.33, "Y2": 1.25}, "mean_basin_volumes_Å3": {"Y": 20.2, "Ru": 31.5, "Rh": 38.9}}, "structure": {"cell": {"a": 8.952, "b": 13.023, "c": 6.343, "beta": 125.17}, "sites": [["Y", "8f", 0.1329, 0.1756, 0.1035], ["Y", "8f", 0.1972, 0.4358, 0.2636], ["Ru", "4e", 0, 0.9999, 0.25], ["Rh", "4e", 0, 0.6359, 0.25]], "relaxed_in": "r²SCAN", "starting_structure": "a calculated one from the Alexandria database"}, "ground_state": {"method": "r²SCAN", "program": "our DFT code", "energy_above_hull_meV_per_atom": 19, "magnetic_order": "none"}, "repeats": [{"of": "Bader's analysis", "report": ["The program critic2 divided VASP's r²SCAN density of our DFT code's structure among the atoms by Bader's method.", "Bader charges, in e, as each element's mean: Y +1.27, Ru −2.35 and Rh −2.74.", "Where an element's atoms differ, their charges by site are: Y1 +1.32 and Y2 +1.23."]}], "run_times": {"this_property": ["Our DFT code, r²SCAN single point with Bader charges (12 atoms, 320 k-points): 21 s on 16 vCPUs (AMD EPYC)."]}}